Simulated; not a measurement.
{"formula": "Y3RuO7", "space_group": "C222_1", "property": "lattice thermal conductivity", "of": {"temperature_K": 300}, "method": {"name": "the phonons' Boltzmann equation with three-phonon, four-phonon and isotope scattering but none by spins, and wave-like tunnelling between branches, on forces from r²SCAN", "program": "The DFT code, phono3py 4.13 and FourPhonon 1.3, with our own scripts for the force constants", "known_error": "In our test of r²SCAN near 300 K on 7 crystals with such strongly damped phonons, it was typically a factor of 1.4 from the measured value, and mostly too low. None of those was a metal or a magnet, or held hydrogen."}, "notes": ["The crystal is taken as perfectly ordered, and any mixing of its elements on one kind of site, as in a solid solution, would usually lower the conductivity, and greatly if their masses differ widely.", "The conductivity is a mean over directions, for the perfect lattice as it is at 0 K, whether or not that survives to this temperature.", "The force constants were fitted to the forces in 70 randomly displaced supercells, with Born charges found by perturbation theory with PBEsol+U, on the crystal as relaxed in that, with a U of 3.5 eV on Ru.", "The forces are those of the antiferromagnetic state that was calculated, at 0 K. Heat that the spins carry is left out, and so is their scattering of phonons. That scattering would lower the lattice's part, above all where the spins are disordered. In our test at 300 K, MnF₂, MnO and MnTe, and NiO and Fe₂O₃ with a U, came out at 0.7 to 1.4 times their measured conductivities, but Cr₂O₃ at 3.4 times.", "The strongest bonds set the cubic forces' share, which says little of a loosely held atom.", "The carriers' medians are weighted by the heat that each mode carries, and that of the free path needn't be the product of the other two. These medians follow whichever modes still carry the heat, so more scattering can raise them.", "Branches are counted from the lowest at each wavevector.", "The phonons' mesh has 250 wavevectors, and a listed mode's share of the heat is that of all its equivalent wavevectors together. The modes nearest Γ also stand for the longer waves that the mesh misses, so their shares, and those of the lowest frequencies, depend on the mesh. The four-phonon rates are sampled at random, so the lifetime and share of a mode that is scattered mostly that way can be far off.", "Tunnelling between branches is in the conductivity, and is left out of the shares of the heat and of the medians.", "The grains' walls are taken to scatter every phonon. The values by axis within one grain have the bulk crystal's tunnelling.", "An element's sites are numbered in the order in which the structure lists them.", "The heat capacity and the diffusivity too are the vibrations' alone.", "Wavevectors q are in the reciprocal axes of the conventional cell. After ≡ comes the shortest equivalent one.", "The remaining notes are on the crystal's structure and ground state.", "r²SCAN can choose the wrong magnetic order, or give one to a crystal that really has none."], "caution": "Some of these results are doubtful; see the notes after them.", "structure": {"cell": {"a": 7.414, "b": 10.412, "c": 7.361}, "sites": [["Y", "4a", 0.0211, 0, 0], ["Y", "8c", 0.2329, 0.2682, 0.7542], ["Ru", "4a", 0.5002, 0, 0], ["O", "4b", 0, 0.1301, 0.25], ["O", "4b", 0, 0.5664, 0.25], ["O", "4b", 0, 0.8622, 0.25], ["O", "8c", 0.1871, 0.3752, 0.0341], ["O", "8c", 0.2, 0.3773, 0.4739]], "relaxed_in": "r²SCAN", "starting_structure": "a calculated one from the Alexandria database"}, "values": {"conductivity_W_per_m_K": 2.2, "conductivity_by_axis_W_per_m_K": {"a": 2.0, "b": 1.9, "c": 2.7}, "isotopically_pure_conductivity_W_per_m_K": 2.2, "conductivity_in_100_nm_grains_W_per_m_K": 1.8, "conductivity_by_axis_within_one_100_nm_grain_W_per_m_K": {"a": 1.5, "b": 1.6, "c": 2.3}, "frequency_below_which_heat_is_carried_in_100_nm_grains_cm-1": {"50%": 112, "90%": 361}, "percent_of_heat_by_the_lowest_three_branches_in_100_nm_grains": 43, "lattice_thermal_diffusivity_mm2_per_s": 0.87, "isochoric_heat_capacity_MJ_per_m3_K": 2.52, "heat_carriers": {"median_free_path_nm": 11, "median_speed_km_per_s": 3.5, "median_lifetime_ps": 3.2, "percent_of_heat_capacity_that_carries_half_the_heat": 0.32}, "frequency_below_which_heat_is_carried_cm-1": {"50%": 54, "90%": 316}, "percent_of_heat_by_frequency_cm-1": {"0 to 50": 45, "50 to 100": 15, "100 to 150": 12, "150 to 200": 8, "200 to 250": 6, "250 to 300": 3, "300 to 350": 3, "350 to 400": 2, "400 to 450": 1, "over 450": 5}, "percent_of_heat_by_branch": {"1": 9, "2": 43, "3": 5, "4": 1, "5": 4, "6": 1, "7 to 66": 37}, "modes_that_carry_the_most_heat": [{"branch": 2, "at": "q = (1/5, 0, 0)", "equivalent_wavevectors": 2, "frequency_cm-1": 35, "speed_km_per_s": 3.7, "lifetime_ps": 46, "percent_of_heat": 10.4}, {"branch": 2, "at": "q = (0, 0, 1/5)", "equivalent_wavevectors": 2, "frequency_cm-1": 38, "speed_km_per_s": 4.1, "lifetime_ps": 27, "percent_of_heat": 7.7}, {"branch": 2, "at": "q = (1/5, 1/5, 0)", "equivalent_wavevectors": 4, "frequency_cm-1": 43, "speed_km_per_s": 3.7, "lifetime_ps": 22, "percent_of_heat": 7.5}, {"branch": 2, "at": "q = (0, 1/5, 0)", "equivalent_wavevectors": 2, "frequency_cm-1": 28, "speed_km_per_s": 4.1, "lifetime_ps": 29, "percent_of_heat": 4.7}, {"branch": 2, "at": "q = (0, 1/5, 1/5)", "equivalent_wavevectors": 4, "frequency_cm-1": 44, "speed_km_per_s": 3.7, "lifetime_ps": 12, "percent_of_heat": 4.3}, {"branch": 2, "at": "q = (1/5, 1/5, 1/5)", "equivalent_wavevectors": 8, "frequency_cm-1": 54, "speed_km_per_s": 3.3, "lifetime_ps": 7.5, "percent_of_heat": 3.7}, {"branch": 1, "at": "q = (0, 0, 1/5)", "equivalent_wavevectors": 2, "frequency_cm-1": 35, "speed_km_per_s": 3.7, "lifetime_ps": 16, "percent_of_heat": 3.5}, {"branch": 2, "at": "q = (1/5, 0, 1/5)", "equivalent_wavevectors": 4, "frequency_cm-1": 49, "speed_km_per_s": 3.5, "lifetime_ps": 5.9, "percent_of_heat": 1.9}], "heat_capacity_weighted_anharmonic_linewidth_percent_of_frequency": 6.1, "cubic_forces_at_classical_thermal_displacements_percent_of_harmonic": 14, "four_phonon_percent_of_heat_carrying_phonons_scattering": 19, "tunnelling_percent_of_conductivity": 33}, "ground_state": {"method": "r²SCAN", "program": "dft", "energy_above_hull_meV_per_atom": 0, "magnetic_order": "antiferromagnetic"}, "notes_on_the_results": {"notes": ["The conductivity would be 31% higher without four-phonon scattering, and unchanged in the relaxation-time approximation.", "Our own correction for the longest sound waves, which phono3py's mesh samples poorly, gives 13% of the conductivity.", "Tunnelling isn't calculated again for the mean values without four-phonon scattering, with one isotope of each element and in grains, but is held at 0.72 W/(m K).", "By the fitted force constants, the lowest optical mode at Γ is 73 cm⁻¹, moving the atoms mostly along a, with 93% of its kinetic energy on Y (80% on Y1 and 12% on Y2); and the lowest mode of the waves that double the cell, at the zone-boundary point q = (1, 0, 0) ≡ (0, 1, 0), is 22 cm⁻¹, with 60% of its kinetic energy on O (39% on O4 and 13% on O5) and 40% on Y (27% on Y2 and 13% on Y1). Under 40 cm⁻¹ the fit can be off by tens of cm⁻¹, and can hide a weak instability.", "At 300 K its phonons are strongly damped. Heat then also shifts their frequencies, which is left out, and can change the value by a third or more.", "A separate calculation of its harmonic spectrum, by frozen waves, found no imaginary mode at its own wavevectors.", "The remaining notes are on the crystal's structure and ground state.", "Without a U, the gap in r²SCAN of a compound with moments on an open d shell can be several times too narrow.", "The ground state leaves out spin–orbit coupling, which is strong on Ru, and can change or remove the moments, and with them the order and any gap."]}, "run_times": {"this_property": ["Drawing of randomly displaced supercells: 3 s on 4 vCPUs (AMD EPYC).", "r²SCAN single point, 32 runs (spin-polarised): from 63 s (66 atoms, 2×2×2 k-mesh) to 7.6 min (110 atoms, 2×2×2 k-mesh) on 4 vCPUs, summing to 68 min.", "r²SCAN single point, 32 runs (spin-polarised): from 17 s (66 atoms, 2×2×2 k-mesh) to 3.2 min (110 atoms, 6 k-points) on 16 vCPUs, summing to 32 min.", "r²SCAN single point, 10 runs (spin-polarised): from 3 s (110 atoms, 4 k-points) to 6 s (110 atoms, 18 k-points) on one H100 GPU, summing to 39 s.", "PBEsol+U single point (22 atoms, 36 k-points, spin-polarised): 19 s on 4 vCPUs (AMD EPYC 9R45).", "PBEsol+U relaxation, 3 runs (22 atoms, spin-polarised): from 11 s (36 k-points, 4 steps) to 18 s (144 k-points, 2 steps) on 16 vCPUs (AMD EPYC), summing to 41 s.", "PBEsol+U single point with band energies, 2 runs (22 atoms, 144 k-points, spin-polarised): 25 s (bands at 74 k-points) and 35 s (bands at 32 k-points) on 16 vCPUs.", "PBEsol+U DFPT permittivity and Born charges with their ground state (22 atoms, 72 k-points, 288-point k-mesh for the field's response in a reduced basis, spin-polarised): 3.5 min on one H100 GPU.", "phono3py and FourPhonon, phonon Boltzmann transport with three-phonon scattering and randomly sampled four-phonon processes, after a fit of force constants to given forces (22 atoms, 250 three-phonon q-points): 7.0 min on 16 vCPUs (AMD EPYC).", "Together these used 15 vCPU-hours and 4.1 min of an H100."]}}